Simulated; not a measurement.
{"formula": "Rb2KCdF6", "space_group": "P2_1/c", "property": "Bader charges", "method": {"name": "r²SCAN, with Bader's analysis of the density", "program": "our DFT code", "known_error": "In our tests on over 100 crystals, our DFT code's and VASP's mean charges of an element differed by 0.01 e in the median, and by about 0.3 e at most, in perchlorates, where our DFT code's match a calculation with all the electrons."}, "notes": ["A Bader charge is not an oxidation state: in a salt it's usually smaller, and in an alloy it also counts how the atoms share the space.", "Our own script averages the atoms' charges, and gives any maximum of the density on a bond between two like atoms of a non-metal or metalloid to those atoms.", "Electrons between the atoms, as in an electride, count as an atom's unless the density has a maximum there.", "The remaining notes are on the crystal's structure and ground state.", "Without a U, r²SCAN can turn an insulating oxide or halide with moments into a metal.", "r²SCAN can give a metal moments that are too large, or that the real one lacks, and can choose the wrong order."], "caution": "The crystal's structure or ground state is in some doubt; see the notes after the results.", "values": {"mean_charges_e": {"Rb": 0.91, "K": 0.89, "Cd": 1.63, "F": -0.72}, "mean_basin_volumes_Å3": {"Rb": 27.0, "K": 18.3, "Cd": 12.7, "F": 17.5}}, "structure": {"cell": {"a": 6.39, "b": 6.535, "c": 11.102, "beta": 124.94}, "sites": [["Rb", "4e", 0.2607, 0.0432, 0.7503], ["K", "2a", 0, 0, 0], ["Cd", "2d", 0.5, 0, 0.5], ["F", "4e", 0.1986, 0.0253, 0.2727], ["F", "4e", 0.268, 0.688, 0.0362], ["F", "4e", 0.3585, 0.2331, 0.0434]], "relaxed_in": "r²SCAN", "starting_structure": "a calculated one from the Alexandria database"}, "ground_state": {"method": "r²SCAN", "program": "our DFT code", "energy_above_hull_meV_per_atom": 17, "magnetic_order": "ferromagnetic", "kind_of_order_is_decided_in_this_method": false}, "notes_on_the_results": {"notes": ["The remaining notes are on the crystal's structure and ground state.", "The magnetic order is undecided, since the lowest states are too close to rank with confidence."]}, "run_times": {"this_property": ["Our DFT code, r²SCAN single point with Bader charges (20 atoms, 240 k-points, spin-polarised): 65 s on 16 vCPUs (AMD EPYC)."]}}